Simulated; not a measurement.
{"formula": "CaO2", "space_group": "C2/c", "property": "lattice thermal conductivity", "of": {"temperature_K": 300}, "method": {"name": "the phonons' Boltzmann equation with three-phonon, four-phonon and isotope scattering, and wave-like tunnelling between branches, on forces from r²SCAN", "program": "The DFT code, phono3py 4.13 and FourPhonon 1.3, with our own scripts for the force constants", "known_error": "In our test of r²SCAN near 300 K on 44 crystals that are bonded in three dimensions, it lay typically 13% above single crystals' measured values and 50% above polycrystals', and one in ten was off by a factor of 2."}, "notes": ["The conductivity is a mean over directions, for the perfect lattice as it is at 0 K, whether or not that survives to this temperature.", "The force constants were fitted to the forces in 244 randomly displaced supercells, with Born charges found by perturbation theory with r²SCAN.", "The strongest bonds set the cubic forces' share, which says little of a loosely held atom.", "The carriers' medians are weighted by the heat that each mode carries, and that of the free path needn't be the product of the other two. These medians follow whichever modes still carry the heat, so more scattering can raise them.", "Branches are counted from the lowest at each wavevector.", "The phonons' mesh has 1,890 wavevectors, and a listed mode's share of the heat is that of all its equivalent wavevectors together. The modes nearest Γ also stand for the longer waves that the mesh misses, so their shares, and those of the lowest frequencies, depend on the mesh.", "Tunnelling between branches is in the conductivity, and is left out of the shares of the heat and of the medians.", "The grains' walls are taken to scatter every phonon. The values by axis within one grain have the bulk crystal's tunnelling.", "Wavevectors q are in the reciprocal axes of the conventional cell.", "The remaining notes are on the crystal's structure and ground state.", "The gap in r²SCAN is typically 20 to 30% too narrow, by our tests."], "structure": {"cell": {"a": 6.768, "b": 3.636, "c": 6.995, "beta": 118.15}, "sites": [["Ca", "4e", 0, 0.1422, 0.25], ["O", "8f", 0.2434, 0.1434, 0.0879]], "relaxed_in": "r²SCAN", "starting_structure": "a calculated one from the Open Quantum Materials Database"}, "values": {"conductivity_W_per_m_K": 11, "conductivity_by_axis_W_per_m_K": {"a": 11, "b": 11, "c": 10}, "principal_conductivities_W_per_m_K": [10, 11, 12], "isotopically_pure_conductivity_W_per_m_K": 11, "conductivity_in_100_nm_grains_W_per_m_K": 8.6, "conductivity_by_axis_within_one_100_nm_grain_W_per_m_K": {"a": 8.7, "b": 8.5, "c": 7.8}, "frequency_below_which_heat_is_carried_in_100_nm_grains_cm-1": {"50%": 150, "90%": 272}, "percent_of_heat_by_the_lowest_three_branches_in_100_nm_grains": 63, "lattice_thermal_diffusivity_mm2_per_s": 4.3, "isochoric_heat_capacity_MJ_per_m3_K": 2.62, "heat_carriers": {"median_free_path_nm": 14, "median_speed_km_per_s": 3.5, "median_lifetime_ps": 3.7, "percent_of_heat_capacity_that_carries_half_the_heat": 3.8}, "frequency_below_which_heat_is_carried_cm-1": {"50%": 128, "90%": 257}, "percent_of_heat_by_frequency_cm-1": {"0 to 50": 16, "50 to 100": 22, "100 to 150": 21, "150 to 200": 19, "200 to 250": 11, "250 to 300": 6, "300 to 350": 2, "over 350": 3}, "percent_of_heat_by_branch": {"1": 21, "2": 24, "3": 25, "4": 7, "5": 7, "6": 4, "7 to 18": 12}, "modes_that_carry_the_most_heat": [{"branch": 3, "at": "q = (1/9, 0, 0)", "equivalent_wavevectors": 2, "frequency_cm-1": 48, "speed_km_per_s": 7.7, "lifetime_ps": 45, "percent_of_heat": 2.4}, {"branch": 2, "at": "q = (1/9, 1/15, 0)", "equivalent_wavevectors": 4, "frequency_cm-1": 37, "speed_km_per_s": 4.2, "lifetime_ps": 61, "percent_of_heat": 1.8}, {"branch": 3, "at": "q = (0, 1/15, 0)", "equivalent_wavevectors": 2, "frequency_cm-1": 43, "speed_km_per_s": 7.0, "lifetime_ps": 35, "percent_of_heat": 1.6}, {"branch": 3, "at": "q = (0, 0, 1/7)", "equivalent_wavevectors": 2, "frequency_cm-1": 53, "speed_km_per_s": 6.8, "lifetime_ps": 27, "percent_of_heat": 1.3}, {"branch": 2, "at": "q = (1/9, 0, −1/7)", "equivalent_wavevectors": 2, "frequency_cm-1": 27, "speed_km_per_s": 3.8, "lifetime_ps": 74, "percent_of_heat": 1.1}, {"branch": 3, "at": "q = (1/9, 1/15, −1/7)", "equivalent_wavevectors": 4, "frequency_cm-1": 68, "speed_km_per_s": 7.1, "lifetime_ps": 12, "percent_of_heat": 1.0}, {"branch": 2, "at": "q = (0, 1/15, 1/7)", "equivalent_wavevectors": 4, "frequency_cm-1": 39, "speed_km_per_s": 4.1, "lifetime_ps": 32, "percent_of_heat": 0.9}, {"branch": 1, "at": "q = (1/9, 0, −1/7)", "equivalent_wavevectors": 2, "frequency_cm-1": 25, "speed_km_per_s": 3.8, "lifetime_ps": 60, "percent_of_heat": 0.9}], "heat_capacity_weighted_anharmonic_linewidth_percent_of_frequency": 1.3, "cubic_forces_at_classical_thermal_displacements_percent_of_harmonic": 23, "four_phonon_percent_of_heat_carrying_phonons_scattering": 11, "tunnelling_percent_of_conductivity": 2}, "ground_state": {"method": "r²SCAN", "program": "dft", "energy_above_hull_meV_per_atom": 0, "magnetic_order": "none"}, "notes_on_the_results": {"notes": ["The direction of the lowest principal value lies 16° from c.", "The conductivity would be 15% higher without four-phonon scattering, and 1% lower in the relaxation-time approximation.", "Our own correction for the longest sound waves, which phono3py's mesh samples poorly, gives 8% of the conductivity.", "By the fitted force constants, the lowest optical mode at Γ is 159 cm⁻¹, moving the atoms mostly along a, with 74% of its kinetic energy on Ca and 26% on O; and the lowest mode of the waves that double the cell, at q = (0, 0, 1/2), is 96 cm⁻¹, with 61% of its kinetic energy on Ca and 39% on O.", "A separate calculation of its harmonic spectrum, by frozen waves, found no imaginary mode at its own wavevectors."]}, "run_times": {"this_property": ["Drawing of randomly displaced supercells: 1 s on 4 vCPUs (Intel Xeon).", "r²SCAN single point, 246 runs: from 4 s (18 atoms, 2×2×2 k-mesh) to 19 s (30 atoms, 16 k-points) on 4 vCPUs (AMD EPYC), summing to 34 min.", "r²SCAN single point, 2 runs (30 atoms, 3×3×3 k-mesh): 9 to 10 s each on 16 vCPUs (AMD EPYC).", "r²SCAN DFPT permittivity and Born charges with their ground state (6 atoms, 128 k-points, further k-points of its own for the field's response): 8 s on 16 vCPUs (AMD EPYC).", "phono3py and FourPhonon, phonon Boltzmann transport with three-phonon scattering and randomly sampled four-phonon processes, after a fit of force constants to given forces (6 atoms, 1,890 three-phonon q-points): 4.1 min on 16 vCPUs (AMD EPYC).", "Together these used 3.5 vCPU-hours."]}}